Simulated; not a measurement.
{"material": "amorphous SiO₂/largely crystalline HfO₂ with an oxide layer of 75% Ba and 25% V", "family": "dipole layers between amorphous silica and largely crystalline hafnia", "design": {"dopant": "V", "codopant": "Ba", "share": 75}, "added_cations_1e14_per_cm2": {"Ba": 5.44, "V": 1.81}, "method": "Learned potentials made this structure. NEP89 quenched the two films, and PET-MAD relaxed them, and then, with every mass set to 25 u, melted the middle of the stack at 5000 K, held it at 3200 K for 4.5 ps, cooled it to 1400 K in 9 ps and then to 100 K, and relaxed it. r²SCAN at 500 eV (PAW, Γ point, dipole correction) then relaxed it for up to 12 steps, towards 0.12 eV/Å. Atoms tagged 0 stayed where the potentials put them, and those tagged 2 moved as one body. The undoped stacks' and crystalline oxides' values were calculated beforehand in the DFT code, with the same PAW files. A threshold shift is the vacuum step of a blank, which is the same stack with a layer of HfO₂, less this stack's.", "check_against_measurements": "This method missed its check: for six elements, differences between mean shifts were 0.32 V off, where 0.25 was allowed and predicting no change gives 0.44. That supports a large change's direction, and not its size. The other quantities are unchecked. No measured shift was compared for Ba. No measured shift was compared for V.", "limits": "There is no silicon channel, gate metal or fixed charge, and the layer was put at the interface by hand. The potentials have no explicit long-range electrostatics. PET-MAD's energies favour large dipoles more than r²SCAN's do, so it probably exaggerates differences between layers. The slab's free faces can set its gap. The melt's height is fixed by an assumed volume for each oxide, which the added thickness mostly repeats.", "note": "This is one small glass. Its step scatters from glass to glass by 0.6 to 1.2 V, depending on the layer, so only the mean of many is a prediction. A state's shares are as the DFT code divides it among the atoms, and another division would give other shares.", "zero_of_the_shifts": "The blank only adds HfO₂ to HfO₂, which should shift nothing, yet its vacuum step lies 0.26 ± 0.05 V from that of the stack with no layer, for an unknown cause. So the zero of these shifts is unsure by about that much, and those from the blank were mostly more negative than the measured ones.", "threshold_shift_of_all_cells_V": {"mean": -1.229, "standard_error": 0.091, "cells": 128, "mean_from_the_stack_with_no_layer": -0.965}, "r2SCAN": {"vacuum_step_hafnia_less_silica_eV": 2.622, "slab_gap_eV": 1.559, "highest_filled_state_shares": {"O": 0.96, "Si": 0.0, "Hf": 0.04, "Ba": 0.0, "V": 0.0}, "lowest_empty_state_shares": {"O": 0.7, "Si": 0.29, "Hf": 0.0, "Ba": 0.01, "V": 0.0}, "threshold_shift_V": -4.005, "largest_force_left_eV_per_angstrom": 0.041, "dopants": {"Ba": {"effective_coordination_number": 4.83, "oxygen_bond_angstrom": 2.664, "share_of_its_oxygens_on_Si": 0.44, "share_of_its_oxygens_on_Hf": 0.48}, "V": {"effective_coordination_number": 3.8, "oxygen_bond_angstrom": 1.721, "share_of_its_oxygens_on_Si": 0.0, "share_of_its_oxygens_on_Hf": 0.62}}, "Si_O_Si_bridges": 45, "oxygens_on_one_Si": 6, "O_O_bonds": 0}, "structure_from_the_learned_potentials": {"cell_angstrom": [10.5, 10.5, 30.0], "elements": "O O O O O O O O Si O Si O O O Si O Si O O Si O Si O O Si Si Si O O O Si O O O Si O Si O O O Si O O O O O O O O Si Si Si Si O Si O O O O Si O O Si O Si O Si O O O Si Si Hf O O Hf Hf O O O O Hf O O O O O Hf O Hf O O O O Hf O O Hf O Hf O Hf O O O O O O Hf O O O O Hf Hf Hf O Hf O O Hf O O O Hf O Hf O O O Hf Hf O O Hf O Hf O O O Hf O Hf O Ba Ba O V O O Ba O O O O O V O Ba Ba Ba O O", "tags": "0010101011011011001010000001111001010101011010001010001011110011101010112121222212122121111211212112121222112222121121221121221221221121111212111111111111111111111", "positions_angstrom": [[5.346, 7.885, 5.612], [6.791, 5.822, 6.013], [6.801, 8.789, 9.615], [0.037, 2.566, 6.828], [6.195, 4.507, 12.564], [3.437, 4.273, 8.247], [8.706, 5.135, 12.272], [1.665, 0.792, 5.86], [4.465, 8.931, 11.644], [6.279, 0.902, 10.315], [1.586, 2.216, 6.622], [7.292, 4.699, 10.061], [0.408, 9.186, 11.209], [2.336, 8.826, 7.358], [7.314, 10.45, 9.541], [0.444, 6.493, 11.692], [7.77, 0.373, 6.461], [4.191, 5.452, 5.989], [3.566, 4.188, 13.524], [1.474, 7.513, 7.835], [4.947, 2.096, 12.306], [8.383, 5.905, 6.282], [7.542, 0.557, 8.056], [5.347, 9.317, 7.809], [9.937, 8.491, 6.072], [5.214, 8.133, 8.923], [2.143, 9.734, 5.997], [0.406, 3.841, 12.215], [6.058, 9.07, 11.912], [4.257, 8.052, 10.167], [9.973, 0.011, 11.482], [5.153, 6.782, 8.008], [8.458, 3.424, 8.148], [2.356, 2.063, 12.63], [2.932, 2.97, 9.062], [3.955, 10.422, 11.176], [5.375, 6.476, 6.411], [8.281, 8.447, 12.744], [8.534, 5.994, 7.907], [3.613, 8.027, 12.622], [9.028, 3.075, 6.65], [4.08, 1.93, 14.81], [9.889, 4.865, 9.916], [8.937, 9.77, 6.162], [8.929, 7.656, 10.445], [9.098, 7.178, 5.536], [3.725, 9.862, 5.556], [1.899, 6.135, 7.055], [8.657, 10.431, 10.477], [8.52, 4.809, 9.018], [7.431, 8.179, 11.37], [2.922, 4.879, 6.816], [5.168, 9.394, 6.18], [10.449, 7.977, 7.527], [8.57, 9.518, 13.979], [0.84, 8.941, 5.293], [6.66, 6.74, 11.372], [0.276, 1.386, 11.134], [9.578, 0.081, 13.052], [1.263, 2.592, 11.594], [6.382, 10.398, 5.747], [2.355, 1.893, 8.009], [0.05, 7.708, 10.588], [4.185, 2.276, 9.801], [3.77, 2.591, 13.411], [8.192, 1.866, 5.953], [4.82, 1.279, 10.92], [2.261, 3.598, 6.024], [1.245, 7.36, 9.463], [8.988, 4.465, 5.798], [10.127, 5.075, 11.512], [7.207, 5.233, 11.62], [3.915, 2.399, 24.282], [7.45, 10.479, 14.559], [2.626, 4.152, 24.652], [3.258, 6.282, 20.648], [1.25, 4.151, 23.182], [0.127, 9.401, 22.885], [7.907, 5.894, 22.691], [7.902, 9.396, 22.69], [6.751, 4.085, 21.022], [3.912, 9.399, 24.282], [0.774, 0.563, 17.061], [5.38, 5.9, 22.884], [5.066, 7.649, 24.703], [9.268, 6.07, 20.244], [2.654, 9.399, 22.699], [5.232, 4.119, 19.066], [1.394, 7.429, 21.11], [8.346, 4.413, 17.087], [8.062, 6.103, 15.998], [7.872, 7.648, 24.643], [9.6, 9.159, 20.158], [9.677, 2.86, 16.687], [1.249, 7.652, 23.184], [5.931, 9.779, 18.774], [2.621, 0.649, 24.653], [4.068, 9.738, 19.37], [5.145, 5.987, 19.899], [3.917, 5.899, 24.28], [1.144, 0.761, 21.056], [6.501, 4.15, 23.177], [3.764, 0.975, 20.203], [10.312, 7.652, 24.707], [5.068, 4.15, 24.704], [2.624, 7.652, 24.655], [0.876, 7.996, 16.932], [1.19, 4.16, 21.088], [9.16, 9.399, 24.274], [2.657, 5.903, 22.698], [0.13, 2.401, 22.886], [5.376, 9.401, 22.887], [4.383, 4.065, 17.328], [9.162, 2.4, 24.275], [2.442, 2.392, 20.568], [0.91, 9.288, 20.583], [5.063, 0.65, 24.706], [0.135, 4.939, 19.562], [7.87, 0.652, 24.639], [10.31, 0.65, 24.703], [10.14, 1.816, 18.247], [2.336, 9.641, 15.433], [7.873, 4.152, 24.652], [3.549, 7.743, 17.409], [6.493, 0.651, 23.174], [7.904, 2.408, 22.691], [7.633, 9.434, 19.902], [0.133, 5.902, 22.89], [10.315, 4.148, 24.705], [2.035, 5.93, 18.927], [1.247, 0.651, 23.182], [9.162, 5.898, 24.277], [3.853, 8.142, 20.501], [9.234, 3.415, 19.334], [6.496, 7.651, 23.173], [2.308, 5.882, 15.982], [9.24, 7.471, 16.846], [8.599, 0.879, 19.099], [6.87, 0.564, 21.057], [2.655, 2.397, 22.7], [7.316, 5.974, 20.419], [5.378, 2.401, 22.886], [7.638, 2.256, 20.378], [6.879, 7.832, 20.95], [1.392, 7.844, 14.117], [7.615, 2.421, 13.696], [7.096, 5.11, 18.506], [2.176, 6.842, 17.362], [9.402, 8.648, 15.07], [1.955, 9.36, 18.891], [3.91, 5.556, 11.512], [3.678, 3.978, 20.342], [1.336, 2.752, 18.836], [8.162, 8.345, 18.121], [3.5, 0.226, 17.472], [6.313, 2.427, 18.948], [2.044, 9.916, 17.043], [7.074, 3.482, 15.854], [5.363, 5.42, 15.492], [2.276, 3.131, 16.336], [5.964, 0.97, 16.721], [1.917, 3.347, 10.27], [10.053, 5.642, 17.619]]}, "structure_after_r2SCAN": {"cell_angstrom": [10.5, 10.5, 30.0], "elements": "O O O O O O O O Si O Si O O O Si O Si O O Si O Si O O Si Si Si O O O Si O O O Si O Si O O O Si O O O O O O O O Si Si Si Si O Si O O O O Si O O Si O Si O Si O O O Si Si Hf O O Hf Hf O O O O Hf O O O O O Hf O Hf O O O O Hf O O Hf O Hf O Hf O O O O O O Hf O O O O Hf Hf Hf O Hf O O Hf O O O Hf O Hf O O O Hf Hf O O Hf O Hf O O O Hf O Hf O Ba Ba O V O O Ba O O O O O V O Ba Ba Ba O O", "tags": "0010101011011011001010000001111001010101011010001010001011110011101010112121222212122121111211212112121222112222121121221121221221221121111212111111111111111111111", "positions_angstrom": [[5.346, 7.885, 5.612], [6.791, 5.822, 6.013], [6.784, 8.793, 9.596], [0.037, 2.566, 6.828], [6.072, 4.479, 12.416], [3.437, 4.273, 8.247], [8.629, 5.126, 12.214], [1.665, 0.792, 5.86], [4.376, 8.932, 11.604], [6.24, 0.898, 10.297], [1.586, 2.216, 6.622], [7.26, 4.707, 9.993], [0.363, 9.184, 11.146], [2.336, 8.826, 7.358], [7.287, 10.466, 9.54], [0.388, 6.479, 11.663], [7.77, 0.373, 6.461], [4.191, 5.452, 5.989], [3.371, 4.13, 13.427], [1.474, 7.513, 7.835], [4.873, 2.066, 12.313], [8.383, 5.905, 6.282], [7.542, 0.557, 8.056], [5.347, 9.317, 7.809], [9.937, 8.491, 6.072], [5.214, 8.133, 8.923], [2.143, 9.734, 5.997], [0.33, 3.796, 12.168], [5.968, 9.031, 11.859], [4.201, 8.06, 10.109], [9.958, 0.041, 11.392], [5.153, 6.782, 8.008], [8.458, 3.424, 8.148], [2.283, 1.973, 12.514], [2.932, 2.97, 9.062], [3.908, 10.422, 11.103], [5.375, 6.476, 6.411], [8.246, 8.595, 12.608], [8.534, 5.994, 7.907], [3.503, 8.046, 12.571], [9.028, 3.075, 6.65], [3.842, 1.889, 14.772], [9.882, 4.847, 9.898], [8.937, 9.77, 6.162], [8.895, 7.628, 10.382], [9.098, 7.178, 5.536], [3.725, 9.862, 5.556], [1.899, 6.135, 7.055], [8.658, 10.443, 10.385], [8.52, 4.809, 9.018], [7.363, 8.185, 11.318], [2.922, 4.879, 6.816], [5.168, 9.394, 6.18], [10.449, 7.977, 7.527], [8.447, 9.724, 13.831], [0.84, 8.941, 5.293], [6.626, 6.741, 11.31], [0.26, 1.386, 10.947], [9.571, 0.185, 12.946], [1.212, 2.574, 11.515], [6.382, 10.398, 5.747], [2.355, 1.893, 8.009], [0.004, 7.696, 10.56], [4.178, 2.278, 9.788], [3.65, 2.545, 13.368], [8.192, 1.866, 5.953], [4.786, 1.278, 10.928], [2.261, 3.598, 6.024], [1.228, 7.345, 9.448], [8.988, 4.465, 5.798], [10.074, 5.062, 11.502], [7.123, 5.219, 11.55], [3.448, 2.661, 23.998], [7.31, 10.707, 14.297], [2.159, 4.414, 24.368], [2.856, 6.559, 20.425], [0.783, 4.413, 22.898], [-0.339, 9.663, 22.601], [7.44, 6.156, 22.407], [7.435, 9.658, 22.406], [6.316, 4.334, 20.726], [3.445, 9.661, 23.998], [0.442, 0.825, 16.829], [4.914, 6.162, 22.6], [4.599, 7.911, 24.419], [8.827, 6.315, 19.915], [2.187, 9.661, 22.415], [4.803, 4.357, 18.911], [0.953, 7.652, 20.803], [7.978, 4.675, 16.941], [7.756, 6.38, 15.801], [7.405, 7.91, 24.359], [9.258, 9.43, 19.83], [9.208, 3.035, 16.316], [0.782, 7.914, 22.9], [5.558, 9.999, 18.537], [2.154, 0.911, 24.369], [3.722, 10.056, 19.209], [4.732, 6.26, 19.653], [3.451, 6.161, 23.996], [0.722, 1.032, 20.748], [6.034, 4.412, 22.893], [3.397, 1.316, 19.971], [9.845, 7.914, 24.423], [4.601, 4.412, 24.42], [2.157, 7.914, 24.371], [0.608, 8.23, 16.727], [0.718, 4.382, 20.818], [8.693, 9.661, 23.99], [2.19, 6.165, 22.414], [-0.337, 2.663, 22.602], [4.909, 9.663, 22.603], [3.941, 4.374, 17.173], [8.695, 2.662, 23.991], [1.991, 2.665, 20.312], [0.553, 9.539, 20.317], [4.597, 0.912, 24.422], [-0.246, 5.219, 19.303], [7.404, 0.914, 24.355], [9.844, 0.912, 24.419], [9.73, 2.08, 17.944], [2.042, 9.878, 15.234], [7.406, 4.414, 24.368], [3.268, 7.806, 17.081], [6.026, 0.913, 22.89], [7.437, 2.67, 22.407], [7.267, 9.69, 19.69], [-0.334, 6.164, 22.606], [9.848, 4.41, 24.421], [1.658, 6.17, 18.686], [0.78, 0.913, 22.898], [8.695, 6.16, 23.993], [3.444, 8.426, 20.277], [8.793, 3.719, 18.925], [6.029, 7.913, 22.889], [1.886, 6.047, 15.695], [8.936, 7.708, 16.692], [8.21, 1.148, 18.827], [6.443, 0.828, 20.759], [2.189, 2.659, 22.416], [6.882, 6.249, 20.167], [4.911, 2.663, 22.602], [7.23, 2.512, 20.116], [6.466, 8.102, 20.677], [1.146, 8.039, 14.01], [7.719, 2.73, 13.903], [6.617, 5.404, 18.219], [1.84, 7.001, 17.104], [9.204, 8.863, 14.953], [1.657, 9.573, 18.635], [3.803, 5.577, 11.598], [3.23, 4.269, 20.145], [0.895, 3.051, 18.548], [7.765, 8.573, 17.884], [3.17, 0.48, 17.282], [5.908, 2.681, 18.691], [1.715, 10.176, 16.843], [6.654, 3.833, 15.728], [5.077, 5.985, 15.69], [2.005, 3.327, 16.106], [5.679, 1.17, 16.57], [1.884, 3.373, 10.222], [9.744, 5.875, 17.355]]}, "run_times": ["melt and quench of 2 cells with the learned potential PET-MAD, 64 runs (163 atoms): 2,195 to 5,053 s each on 4 vCPUs (AMD EPYC, Intel Xeon).", "r²SCAN relaxation, 128 runs (163 atoms): 127 to 901 s each on 16 vCPUs (AMD EPYC, Intel Xeon).", "HSE06 single point, 4 runs (163 atoms): 440 to 866 s each on 16 vCPUs (AMD EPYC, Intel Xeon)."]}